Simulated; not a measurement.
{"formula": "NaIO3", "space_group": "Pnma", "property": "lattice thermal conductivity", "of": {"temperature_K": 300}, "method": {"name": "the phonons' Boltzmann equation with three-phonon, four-phonon and isotope scattering, and wave-like tunnelling between branches, on forces from r²SCAN", "program": "The DFT code, phono3py 4.13 and FourPhonon 1.3, with our own scripts for the force constants", "known_error": "In our test of r²SCAN near 300 K on 44 crystals that are bonded in three dimensions, it lay typically 13% above single crystals' measured values and 50% above polycrystals', and one in ten was off by a factor of 2."}, "notes": ["The conductivity is a mean over directions, for the perfect lattice as it is at 0 K, whether or not that survives to this temperature.", "The force constants were fitted to the forces in 70 randomly displaced supercells, with Born charges found by perturbation theory with r²SCAN.", "The strongest bonds set the cubic forces' share, which says little of a loosely held atom.", "The carriers' medians are weighted by the heat that each mode carries, and that of the free path needn't be the product of the other two. These medians follow whichever modes still carry the heat, so more scattering can raise them.", "Branches are counted from the lowest at each wavevector.", "The phonons' mesh has 315 wavevectors, and a listed mode's share of the heat is that of all its equivalent wavevectors together. The modes nearest Γ also stand for the longer waves that the mesh misses, so their shares, and those of the lowest frequencies, depend on the mesh. The four-phonon rates are sampled at random, so the lifetime and share of a mode that is scattered mostly that way can be far off.", "Tunnelling between branches is in the conductivity, and is left out of the shares of the heat and of the medians.", "An element's sites are numbered in the order in which the structure lists them.", "Wavevectors q are in the reciprocal axes of the conventional cell.", "The values leave out spin–orbit coupling.", "The remaining notes are on the crystal's structure and ground state.", "The gap in r²SCAN is typically 20 to 30% too narrow, by our tests."], "structure": {"cell": {"a": 6.4, "b": 8.066, "c": 5.726}, "sites": [["Na", "4a", 0, 0, 0], ["I", "4c", 0.0108, 0.25, 0.4887], ["O", "4c", 0.0938, 0.25, 0.7904], ["O", "8d", 0.1654, 0.0823, 0.3643]], "relaxed_in": "r²SCAN", "starting_structure": "a measured one from the Crystallography Open Database"}, "values": {"conductivity_W_per_m_K": 1.6, "conductivity_by_axis_W_per_m_K": {"a": 1.5, "b": 1.8, "c": 1.5}, "isotopically_pure_conductivity_W_per_m_K": 1.6, "conductivity_in_100_nm_grains_W_per_m_K": 1.4, "conductivity_by_axis_within_one_100_nm_grain_W_per_m_K": {"a": 1.3, "b": 1.6, "c": 1.3}, "frequency_below_which_heat_is_carried_in_100_nm_grains_cm-1": {"50%": 58, "90%": 187}, "percent_of_heat_by_the_lowest_three_branches_in_100_nm_grains": 53, "lattice_thermal_diffusivity_mm2_per_s": 0.71, "isochoric_heat_capacity_MJ_per_m3_K": 2.24, "heat_carriers": {"median_free_path_nm": 6.7, "median_speed_km_per_s": 2.0, "median_lifetime_ps": 4.2, "percent_of_heat_capacity_that_carries_half_the_heat": 1.8}, "frequency_below_which_heat_is_carried_cm-1": {"50%": 52, "90%": 177}, "percent_of_heat_by_frequency_cm-1": {"0 to 25": 17, "25 to 50": 32, "50 to 75": 18, "75 to 100": 9, "100 to 125": 7, "125 to 150": 3, "150 to 175": 5, "175 to 200": 3, "200 to 225": 2, "225 to 250": 1, "over 250": 5}, "percent_of_heat_by_branch": {"1": 18, "2": 20, "3": 20, "4": 4, "5": 2, "6": 3, "7 to 60": 33}, "modes_that_carry_the_most_heat": [{"branch": 3, "at": "q = (1/7, 0, 0)", "equivalent_wavevectors": 2, "frequency_cm-1": 29, "speed_km_per_s": 3.8, "lifetime_ps": 16, "percent_of_heat": 3.0}, {"branch": 3, "at": "q = (0, 0, 1/9)", "equivalent_wavevectors": 2, "frequency_cm-1": 26, "speed_km_per_s": 4.0, "lifetime_ps": 15, "percent_of_heat": 2.5}, {"branch": 3, "at": "q = (1/7, 0, 1/9)", "equivalent_wavevectors": 4, "frequency_cm-1": 36, "speed_km_per_s": 3.5, "lifetime_ps": 9.1, "percent_of_heat": 2.3}, {"branch": 1, "at": "q = (0, 1/5, 0)", "equivalent_wavevectors": 2, "frequency_cm-1": 17, "speed_km_per_s": 2.1, "lifetime_ps": 32, "percent_of_heat": 2.1}, {"branch": 2, "at": "q = (1/7, 0, 1/9)", "equivalent_wavevectors": 4, "frequency_cm-1": 25, "speed_km_per_s": 2.5, "lifetime_ps": 14, "percent_of_heat": 1.9}, {"branch": 2, "at": "q = (1/7, 1/5, 1/9)", "equivalent_wavevectors": 8, "frequency_cm-1": 32, "speed_km_per_s": 2.5, "lifetime_ps": 7.7, "percent_of_heat": 1.8}, {"branch": 3, "at": "q = (1/7, 1/5, 0)", "equivalent_wavevectors": 4, "frequency_cm-1": 36, "speed_km_per_s": 3.0, "lifetime_ps": 8.4, "percent_of_heat": 1.7}, {"branch": 2, "at": "q = (1/7, 0, 0)", "equivalent_wavevectors": 2, "frequency_cm-1": 16, "speed_km_per_s": 2.1, "lifetime_ps": 26, "percent_of_heat": 1.5}], "heat_capacity_weighted_anharmonic_linewidth_percent_of_frequency": 3.9, "cubic_forces_at_classical_thermal_displacements_percent_of_harmonic": 18, "four_phonon_percent_of_heat_carrying_phonons_scattering": 16, "tunnelling_percent_of_conductivity": 19}, "ground_state": {"method": "r²SCAN", "program": "dft", "energy_above_hull_meV_per_atom": 0, "magnetic_order": "none"}, "notes_on_the_results": {"notes": ["The conductivity would be 21% higher without four-phonon scattering, and unchanged in the relaxation-time approximation.", "Our own correction for the longest sound waves, which phono3py's mesh samples poorly, gives 10% of the conductivity.", "The grains' walls are taken to scatter every phonon. The conductivity in grains includes 0.30 W/(m K) of tunnelling, which was calculated again with the walls' scattering added to the modes' widths. The values by axis within one grain include tunnelling.", "Tunnelling isn't calculated again for the mean values without four-phonon scattering and with one isotope of each element, but is held at 0.31 W/(m K).", "By the fitted force constants, the lowest optical mode at Γ is 65 cm⁻¹, with 72% of its kinetic energy on O (70% on O2) and 19% on Na; and the lowest mode of the waves that double the cell, at q = (0, 1/2, 0), is 40 cm⁻¹, with 70% of its kinetic energy on I and 21% on O (15% on O2). A mode can be low because its atoms are heavy, so these shares needn't show which atom is held most loosely.", "A separate calculation of its harmonic spectrum, by frozen waves, found no imaginary mode at its own wavevectors."]}, "run_times": {"this_property": ["Drawing of randomly displaced supercells: 3 s on 4 vCPUs (Intel Xeon).", "r²SCAN single point, 62 runs: from 8 s (80 atoms, 4 k-points) to 24 s (100 atoms, 2×2×2 k-mesh) on 16 vCPUs (AMD EPYC), summing to 13 min.", "r²SCAN single point, 12 runs: from 17 s to 23 s (both of those: 60 atoms, 4 k-points) on 4 vCPUs (AMD EPYC), summing to 4.2 min.", "r²SCAN DFPT permittivity and Born charges with their ground state (20 atoms, 36 k-points, further k-points of its own for the field's response): 12 s on 16 vCPUs (AMD EPYC).", "phono3py and FourPhonon, phonon Boltzmann transport with three-phonon scattering and randomly sampled four-phonon processes, after a fit of force constants to given forces (20 atoms, 315 three-phonon q-points): 5.8 min on 16 vCPUs (AMD EPYC).", "Together these used 5.5 vCPU-hours."]}}